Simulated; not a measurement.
{"subject": "Diffusion of W in place of Co, with one Co vacancy, along the Σ11 (113)[1-10] symmetric tilt boundary of CoSi2 (fluorite)", "series": ["Vacancies, alone or with a guest, diffusing along the Σ11 (113)[1-10] symmetric tilt boundary of CoSi2 (fluorite), in which the moving element changes", "Diffusion of W in place of Co, with one Co vacancy, along grain boundaries of CoSi2 (fluorite), in which the boundary changes"], "method": "Plane-wave PAW r²SCAN, at a cutoff of 510 eV, with no spin–orbit coupling, zero-point energy, tunnelling or entropy. The periodic cell has 180 sites and one defect, 8.4 Å from its images. Its size is fixed, as are the atoms at its second boundary, 12.1 Å away. The perfect crystal's cell has 96 sites, and meshes that are about as dense. The perfect crystal's lowest form was also relaxed in r²SCAN in a cell of 324 sites. That changes its lowest energy by -0.10 eV in r²SCAN, and the segregation energies count from there. PBEsol and RPBE take r²SCAN's change. The perfect crystal's barriers are still the smaller cell's. A learned potential proposed the defect's forms and the hops between them, some of several atoms at once, within about 4.5 Å of the boundary. An optimiser of ours then relaxed on r²SCAN's forces the forms that might be lowest, and the forms and saddles of the lowest routes, aiming at 0.03 eV/Å, on 4 k-points and with a Gaussian smearing of 0.25 eV. Those runs had no spin. It passed by those of the host's hops that the potential, corrected by the case's DFT results, put about 0.3 eV or more under their route's top. For some lesser hop it found only a path that stays under the route's top, and no saddle. Hops in which atoms pass from site to site in a ring round the cell, or that take an antisite about half its width from the rest of the defect, were left out. Each relaxed hop was traced from end to end, in steps that move no atom by more than about 1 Å, so a short one may have no points but its ends and its top. No frequencies were calculated. Each energy is a single point on 25 k-points, with a search for lower electronic states, extrapolated from a smearing of 0.15 eV. There the program solves a few k-points and interpolates to the rest, and the search's trials take a coarser mesh. The other methods are such single points on r²SCAN's deciding structures, on 25 k-points, scaled to their own volume of CoSi2: PBEsol (390 eV, lengths × 0.9993) and RPBE (390 eV, lengths × 1.0144). Lengths, charges and moments are r²SCAN's. A route is a chain of hops that carries W on without end, at least partly along the named direction, and its migration barrier is its highest point over that defect's lowest form. A guest and its vacancy or extra atom travel together, within about half the cell's width, so routes on which they part are left out. Of the host's atoms only Co was sent from site to site, so forms and routes with antisites weren't sought, though any that turned up count. They could raise or lower the barrier. Each migration barrier counts from the lowest state in its own cell, so where the boundary binds the mover it can have a higher one than the crystal and still carry more.", "known_errors": "In random cases without a gap, a second search, twice as hard and on another potential, changed the easiest direction's value by 0.03 eV on average (2% of the mean value), and by over 0.1 eV in 4 of 32, and the other direction's by 0.02 eV on average (1% of the mean value), and by over 0.1 eV in 3 of 32. In tests, mostly of metals' grain boundaries, a new search in a cell of about twice the area changed the easiest direction's value by 0.15 eV on average (8% of the mean value), and by over 0.1 eV in 7 of 12, and the other direction's by 0.13 eV on average (6% of the mean value), and by over 0.1 eV in 3 of 11. One ordered boundary or interface at 0 K isn't a real one, which is more disordered and has many routes. ", "lab_check": "Too few measurements could be compared to pass or fail our migration barriers in conducting compounds. The mean error of r²SCAN was 1.56 eV for 3 loosely measured activation energies of guests in films of TiN (205% of their size, with all of ours too high). Such measurements disagree widely, and a film may have open gaps between its grains.", "clean_boundary": {"method": "r²SCAN", "crystal": "fluorite", "sigma": 11, "disorientation_deg": 50.48, "energy_J_m2": 1.024, "excess_volume_A": 0.06, "roomiest_hole_radius_A": 2.29, "roomiest_hole_radius_in_the_bulk_A": 2.3, "repeat_in_coincidence_cells": 2, "found_by": "A search of 2,272 trials on interatomic potentials, ranked by the learned PET-MAD, varied the grains' slide, the boundary's number of atoms and its repeat, at the crystal's composition. r²SCAN relaxed the lowest candidates, and this is the lowest of those that ended soundly, or the simplest that ties with it."}, "doubts": ["At the boundary a lone Co vacancy's lowest route passes through antisites in r²SCAN. Those weren't sought systematically beside the guest, so the guest's barrier may be too high, and its values don't compare with that vacancy's.", "Some of these results are doubtful; see the notes after them."], "in_the_perfect_crystal": [{"defect": "W in place of Co, with one Co vacancy", "searched": {"PET-MAD": {"starts": 108, "forms": 49, "paths": 245}, "r²SCAN": {"forms": 7, "paths": 4, "further_tops_looked_at": 6}}, "forms": [{"form": "A", "W": {"neighbours_A": {"Si": [2.41, 2.42, 2.43, 2.49, 2.51, 2.51, 2.53, 2.56], "Co": [2.64, 2.64, 2.69, 2.69, 2.7]}, "next_atom_beyond_those_A": 4.2, "Voronoi_volume_A3": 11.6, "from_the_nearest_Co_site_A": 2.56, "Bader_charge_e": 0.16}, "emptiest_Co_site_before_it_was_emptied": {"neighbours_A": {"Si": [2.3, 2.3, 2.3, 2.3, 2.3, 2.3, 2.3, 2.3]}, "next_atom_beyond_those_A": 3.76, "Voronoi_volume_A3": 10.6}, "nearest_atom_to_that_site_now_A": 1.96, "W_to_that_A": 4.52, "over_the_lowest_form_eV": {"r²SCAN": 0.0}}, {"form": "B", "W": {"neighbours_A": {"Si": [2.36, 2.36, 2.46, 2.46, 2.46, 2.46, 2.55, 2.55], "Co": [2.69, 2.69, 2.71, 2.71]}, "next_atom_beyond_those_A": 4.33, "Voronoi_volume_A3": 11.7, "from_the_nearest_Co_site_A": 2.58, "Bader_charge_e": -0.01}, "emptiest_Co_site_before_it_was_emptied": {"neighbours_A": {"Si": [2.3, 2.3, 2.3, 2.3, 2.3, 2.3, 2.3, 2.3]}, "next_atom_beyond_those_A": 3.76, "Voronoi_volume_A3": 10.6}, "nearest_atom_to_that_site_now_A": 2.29, "W_to_that_A": 2.58, "over_the_lowest_form_eV": {"r²SCAN": 0.24}}, {"form": "C", "W": {"neighbours_A": {"Si": [2.38, 2.4, 2.41, 2.47, 2.52, 2.59, 2.63, 2.7]}, "next_atom_beyond_those_A": 3.1, "Voronoi_volume_A3": 14.0, "from_the_nearest_Co_site_A": 0.57, "Bader_charge_e": -0.19}, "emptiest_Co_site_before_it_was_emptied": {"neighbours_A": {"Si": [2.3, 2.3, 2.3, 2.3, 2.3, 2.3, 2.3, 2.3]}, "next_atom_beyond_those_A": 3.76, "Voronoi_volume_A3": 10.6}, "nearest_atom_to_that_site_now_A": 1.65, "W_to_that_A": 3.5, "over_the_lowest_form_eV": {"r²SCAN": 0.44}}], "main_hops": [{"hop": 1, "between_forms": ["one that isn't listed", "one that isn't listed"], "atoms_that_move_A": [["Si", 2.17], ["Co", 2.16]], "Si_at_the_top": {"neighbours_A": {"Co": [2.33], "Si": [2.37, 2.39, 2.43, 2.63, 2.72, 2.73, 3.0], "W": [2.56]}, "next_atom_beyond_those_A": 3.36, "Voronoi_volume_A3": 13.9, "Bader_charge_e": -0.07}, "top_over_the_lowest_form_eV": {"r²SCAN": 2.4}}, {"hop": 2, "between_forms": ["one that isn't listed", "one that isn't listed"], "atoms_that_move_A": [["Co", 2.18]], "Co_at_the_top": {"neighbours_A": {"Si": [2.24, 2.29, 2.34, 2.37]}, "next_atom_beyond_those_A": 2.69, "Voronoi_volume_A3": 15.1, "Bader_charge_e": -0.29, "moment_muB": 0.58}, "top_over_the_lowest_form_eV": {"r²SCAN": 2.45}}, {"hop": 3, "between_forms": ["C", "B"], "atoms_that_move_A": [["W", 2.38]], "W_at_the_top": {"neighbours_A": {"Si": [2.32, 2.32, 2.34, 2.34]}, "next_atom_beyond_those_A": 2.77, "Voronoi_volume_A3": 14.4, "Bader_charge_e": -0.15}, "top_over_its_two_ends_eV": {"r²SCAN": [2.04, 2.23]}, "top_over_the_lowest_form_eV": {"r²SCAN": 2.48}}], "lowest_route_in_any_direction": {"hops_in_a_repeat": 14, "repeat_A": 3.76, "highest_hop": 3, "migration_barrier_eV": {"r²SCAN": 2.48, "PBEsol": 2.42, "RPBE": 2.22}}}], "at_the_boundary": [{"defect": "W in place of Co, with one Co vacancy", "searched": {"PET-MAD": {"starts": 651, "forms": 492, "paths": 291}, "r²SCAN": {"forms": 45, "paths": 25, "further_tops_looked_at": 11}}, "forms": [{"form": "A", "W": {"height_A": 0.07, "neighbours_A": {"Si": [2.48, 2.52, 2.54, 2.57, 2.58, 2.59, 2.63, 2.64, 2.68], "Co": [2.82]}, "next_atom_beyond_those_A": 3.47, "Voronoi_volume_A3": 14.1, "from_the_nearest_Co_site_A": 0.16}, "emptiest_Co_site_before_it_was_emptied": {"height_A": 1.31, "neighbours_A": {"Si": [2.29, 2.31, 2.32, 2.34, 2.35, 2.39, 2.47], "Co": [2.54, 2.62, 2.64, 2.73, 2.73]}, "next_atom_beyond_those_A": 3.49, "Voronoi_volume_A3": 10.9}, "nearest_atom_to_that_site_now_A": 2.1, "W_to_that_A": 5.91, "over_the_lowest_form_eV": {"r²SCAN": 0.0}}, {"form": "B", "W": {"height_A": 0.01, "neighbours_A": {"Si": [2.48, 2.52, 2.55, 2.57, 2.59, 2.6, 2.61, 2.64, 2.67], "Co": [2.84]}, "next_atom_beyond_those_A": 3.47, "Voronoi_volume_A3": 14.1, "from_the_nearest_Co_site_A": 0.18}, "emptiest_Co_site_before_it_was_emptied": {"height_A": 1.31, "neighbours_A": {"Si": [2.29, 2.31, 2.32, 2.34, 2.35, 2.39, 2.47], "Co": [2.54, 2.62, 2.64, 2.73, 2.73]}, "next_atom_beyond_those_A": 3.49, "Voronoi_volume_A3": 10.9}, "nearest_atom_to_that_site_now_A": 2.2, "W_to_that_A": 2.82, "host_atoms_well_off_their_sites": 1, "over_the_lowest_form_eV": {"r²SCAN": 0.03}}, {"form": "C", "W": {"height_A": 0.01, "neighbours_A": {"Si": [2.49, 2.54, 2.56, 2.57, 2.58, 2.61, 2.61, 2.63, 2.66], "Co": [2.84]}, "next_atom_beyond_those_A": 3.52, "Voronoi_volume_A3": 14.2, "from_the_nearest_Co_site_A": 0.11}, "emptiest_Co_site_before_it_was_emptied": {"height_A": 1.31, "neighbours_A": {"Si": [2.29, 2.31, 2.32, 2.34, 2.35, 2.39, 2.47], "Co": [2.54, 2.62, 2.64, 2.73, 2.73]}, "next_atom_beyond_those_A": 3.49, "Voronoi_volume_A3": 10.9}, "nearest_atom_to_that_site_now_A": 2.2, "W_to_that_A": 2.72, "host_atoms_well_off_their_sites": 1, "over_the_lowest_form_eV": {"r²SCAN": 0.05}}, {"form": "D", "W": {"height_A": 0.02, "neighbours_A": {"Si": [2.48, 2.53, 2.54, 2.57, 2.58, 2.58, 2.6, 2.62, 2.63]}, "next_atom_beyond_those_A": 3.47, "Voronoi_volume_A3": 14.5, "from_the_nearest_Co_site_A": 0.09}, "emptiest_Co_site_before_it_was_emptied": {"height_A": 1.31, "neighbours_A": {"Si": [2.29, 2.31, 2.32, 2.34, 2.35, 2.39, 2.47], "Co": [2.54, 2.62, 2.64, 2.73, 2.73]}, "next_atom_beyond_those_A": 3.49, "Voronoi_volume_A3": 10.9}, "nearest_atom_to_that_site_now_A": 2.21, "W_to_that_A": 2.65, "over_the_lowest_form_eV": {"r²SCAN": 0.33}}, {"form": "E", "W": {"height_A": 2.29, "neighbours_A": {"Si": [2.38, 2.4, 2.44, 2.54, 2.56, 2.62, 2.75, 2.76, 2.83], "Co": [2.63, 2.65, 2.78, 2.8]}, "next_atom_beyond_those_A": 3.14, "Voronoi_volume_A3": 12.2, "from_the_nearest_Co_site_A": 2.55, "moment_muB": 0.04}, "antisites": ["Si on Co, 4.8 Å from the empty site"], "atoms_between_sites": ["Si", "W"], "element_of_the_empty_site": "Co", "emptiest_Co_site_before_it_was_emptied": {"height_A": 0.03, "neighbours_A": {"Si": [2.37, 2.4, 2.43, 2.45, 2.46, 2.49, 2.52, 2.56, 2.58], "Co": [2.73]}, "next_atom_beyond_those_A": 3.63, "Voronoi_volume_A3": 12.2}, "nearest_atom_to_that_site_now_A": 0.12, "W_to_that_A": 2.56, "host_atoms_well_off_their_sites": 1, "over_the_lowest_form_eV": {"r²SCAN": 2.48}}, {"form": "F", "W": {"height_A": 1.01, "neighbours_A": {"Si": [2.42, 2.46, 2.53, 2.54, 2.56, 2.6, 2.62, 3.03], "Co": [2.49, 2.71, 2.74, 2.79, 2.94]}, "next_atom_beyond_those_A": 3.63, "Voronoi_volume_A3": 13.1, "from_the_nearest_Co_site_A": 2.63}, "emptiest_Co_site_before_it_was_emptied": {"height_A": 0.03, "neighbours_A": {"Si": [2.37, 2.4, 2.43, 2.45, 2.46, 2.49, 2.52, 2.56, 2.58], "Co": [2.73]}, "next_atom_beyond_those_A": 3.63, "Voronoi_volume_A3": 12.2}, "nearest_atom_to_that_site_now_A": 2.39, "W_to_that_A": 2.64, "host_atoms_well_off_their_sites": 1, "over_the_lowest_form_eV": {"r²SCAN": 2.54}}, {"form": "G", "W": {"height_A": 1.12, "neighbours_A": {"Si": [2.4, 2.46, 2.46, 2.47, 2.48, 2.53, 2.76], "Co": [2.72, 2.72, 2.74, 2.79, 2.82]}, "next_atom_beyond_those_A": 3.25, "Voronoi_volume_A3": 13.0, "from_the_nearest_Co_site_A": 0.19, "moment_muB": 0.0}, "antisites": ["Si on Co, 2.5 Å from the empty site"], "element_of_the_empty_site": "Si", "emptiest_Co_site_before_it_was_emptied": {"height_A": 0.03, "neighbours_A": {"Si": [2.37, 2.4, 2.43, 2.45, 2.46, 2.49, 2.52, 2.56, 2.58], "Co": [2.73]}, "next_atom_beyond_those_A": 3.63, "Voronoi_volume_A3": 12.2}, "nearest_atom_to_that_site_now_A": 0.22, "W_to_that_A": 4.78, "host_atoms_well_off_their_sites": 1, "over_the_lowest_form_eV": {"r²SCAN": 2.8}}], "main_hops": [{"hop": 1, "between_forms": ["one that isn't listed", "D"], "atoms_that_move_A": [["Co", 2.59], ["Co", 2.45], ["Si", 2.17]], "Co_at_the_top": {"height_A": 1.81, "neighbours_A": {"Si": [2.07, 2.11, 2.29, 2.32], "Co": [2.25]}, "next_atom_beyond_those_A": 2.61, "Voronoi_volume_A3": 12.5}, "top_over_the_lowest_form_eV": {"r²SCAN": 3.71}}, {"hop": 2, "between_forms": ["F", "D"], "atoms_that_move_A": [["Co", 3.68], ["W", 2.62]], "W_at_the_top": {"height_A": 0.65, "neighbours_A": {"Si": [2.37, 2.39, 2.43], "Co": [2.39]}, "next_atom_beyond_those_A": 2.8, "Voronoi_volume_A3": 15.2}, "top_over_its_two_ends_eV": {"r²SCAN": [1.28, 3.48]}, "top_over_the_lowest_form_eV": {"r²SCAN": 3.82}}, {"hop": 3, "between_forms": ["E", "G"], "atoms_that_move_A": [["W", 3.66], ["Si", 0.94]], "W_at_the_top": {"height_A": 0.77, "neighbours_A": {"Si": [2.36, 2.49, 2.49, 2.61], "Co": [2.37, 2.38]}, "next_atom_beyond_those_A": 3.14, "Voronoi_volume_A3": 16.1, "moment_muB": 0.28}, "top_over_its_two_ends_eV": {"r²SCAN": [2.28, 1.96]}, "top_over_the_lowest_form_eV": {"r²SCAN": 4.76}}], "lowest_route_along_[1-10]": {"hops_in_a_repeat": 16, "repeat_A": {"[1-10]": 7.52, "[33-2]": 0.0}, "highest_hop": 2, "migration_barrier_eV": {"r²SCAN": 3.82, "PBEsol": 3.54, "RPBE": 3.32}}, "lowest_route_along_[33-2]": {"hops_in_a_repeat": 17, "repeat_A": {"[1-10]": 1.88, "[33-2]": 6.23}, "highest_hop": 3, "migration_barrier_eV": {"r²SCAN": 4.76, "PBEsol": 4.4, "RPBE": 4.19}}}], "result": {"in the perfect crystal": {"migration_barrier_eV": {"r²SCAN": 2.48, "PBEsol": 2.42, "RPBE": 2.22}}, "along [1-10]": {"migration_barrier_eV": {"r²SCAN": 3.82, "PBEsol": 3.54, "RPBE": 3.32}}, "along [33-2]": {"migration_barrier_eV": {"r²SCAN": 4.76, "PBEsol": 4.4, "RPBE": 4.19}}, "segregation_energy_eV_negative_if_bound": {"r²SCAN": -3.24, "PBEsol": -2.85, "RPBE": -2.77}, "easiest_top_over_the_lowest_state_in_the_perfect_crystal_eV": {"r²SCAN": 0.57, "PBEsol": 0.69, "RPBE": 0.55}, "easiest_direction_less_the_perfect_crystal_eV": {"r²SCAN": 1.34, "PBEsol": 1.12, "RPBE": 1.09}, "agreement": "The methods agree on the sign. In r²SCAN, PBEsol and RPBE the migration barrier is higher along the boundary. They span 0.25 eV, or 19% of the largest.", "with_the_segregation_energy_counted": {"about": "That difference plus the segregation energy is the change in the activation energy of the flux that this defect carries, while it's dilute and in equilibrium with the perfect crystal. A strongly bound one soon fills its sites, and then gains less. Another defect may carry more.", "easiest_direction_less_the_perfect_crystal_eV": {"r²SCAN": -1.91, "PBEsol": -1.74, "RPBE": -1.67}, "agreement": "The methods agree on the sign. In r²SCAN, PBEsol and RPBE that flux has a lower activation energy along the boundary. They span 0.24 eV, or 13% of the largest."}, "log10_rates": {"about": "The common logarithm of (kT/h) exp(−E/kT), per second, with that migration barrier as E. The prefactor is assumed, and entropies and correlation are left out, so it may be off by a few powers of ten. It's for a defect that is already there.", "at_100_C": {"easiest direction": {"r²SCAN": -38.7, "PBEsol": -34.9, "RPBE": -31.9, "spread": 6.8}, "perfect crystal": {"r²SCAN": -20.6, "PBEsol": -19.8, "RPBE": -17.1, "spread": 3.5}}, "at_400_C": {"easiest direction": {"r²SCAN": -15.5, "PBEsol": -13.4, "RPBE": -11.7, "spread": 3.8}, "perfect crystal": {"r²SCAN": -5.4, "PBEsol": -5.0, "RPBE": -3.5, "spread": 1.9}}}}, "structures": {"of": "W in place of Co, with one Co vacancy, at the boundary, relaxed in r²SCAN", "cell_A": [[9.3966, 6.233, 0.0], [-5.638, 6.233, 0.0], [0.0, 0.0, 24.167]], "boundary_at_z_A": 12.08, "symbols": "Si Si Si Si Si Si Si Si Si Si Si Si Si Si Si Si Si Si Si Si Co Co Co Co Co Co Si Si Si Si Si Si Si Si Si Si Si Si Si Si Si Si Si Si Si Si Si Si Si Si Si Si Si Si Si Si Si Si Si Si Si Si Si Si Si Si Si Si Si Si Si Si Si Si Si Si Si Si Si Si Si Si Si Si Si Si Si Si Si Si Si Si Si Si Si Si Si Si Si Si Si Si Si Si Si Si Si Si Si Si Si Si Si Si Si Si Si Si Si Si Si Si Si Si Si Si Co Co Co Co Co Co Co Co Co Co Co Co Co Co Co Co Co Co Co Co Co Co Co Co Co Co Co Co Co Co Co Co Co Co Co Co Co Co Co Co Co Co Co Co Co Co Co Co Co Co Co Co W", "lowest_form_A": [[5.77, 3.02, 0.04], [1.75, 3.0, 0.04], [3.74, 4.72, 1.1], [7.53, 4.78, 1.14], [3.75, 0.21, 1.38], [7.53, 0.15, 1.49], [1.9, 6.19, 22.57], [3.75, 0.09, 22.69], [7.52, 4.69, 23.04], [3.75, 4.53, 23.04], [7.65, 9.26, 0.04], [3.63, 9.23, 0.04], [5.62, 10.95, 1.1], [9.41, 11.02, 1.14], [5.63, 6.44, 1.38], [9.41, 6.39, 1.49], [3.78, 12.42, 22.57], [5.63, 6.33, 22.69], [9.4, 10.92, 23.04], [5.63, 10.76, 23.04], [7.51, 2.23, 22.85], [1.81, 0.6, 24.09], [5.7, 0.65, 24.14], [9.39, 8.46, 22.85], [3.69, 6.83, 24.09], [7.58, 6.89, 24.14], [5.63, 1.8, 2.28], [1.88, 1.76, 2.29], [3.76, 3.48, 3.27], [7.51, 3.48, 3.28], [1.87, 5.18, 4.05], [5.64, 5.19, 4.05], [1.89, 0.64, 4.74], [5.63, 0.64, 4.73], [3.76, 2.31, 5.55], [7.51, 2.32, 5.54], [1.88, 4.04, 6.46], [5.63, 4.02, 6.4], [3.73, 5.71, 7.23], [7.52, 5.72, 7.25], [7.52, 1.15, 7.92], [3.76, 1.18, 7.95], [1.91, 2.87, 8.74], [5.65, 2.85, 8.73], [7.42, 4.52, 9.59], [3.78, 4.54, 9.73], [7.58, -0.14, 10.63], [5.64, 6.25, 10.39], [1.87, 1.64, 10.91], [5.68, 1.6, 10.92], [3.92, 3.22, 12.06], [7.54, 3.08, 12.11], [5.65, 1.51, 13.19], [1.85, 1.59, 13.16], [5.66, 6.16, 13.72], [1.94, 6.02, 13.46], [3.78, 4.47, 14.38], [7.51, 4.41, 14.43], [5.65, 2.76, 15.37], [1.9, 2.79, 15.36], [7.52, 1.05, 16.19], [3.76, 1.09, 16.13], [7.52, 5.62, 16.83], [3.75, 5.6, 16.86], [5.63, 3.92, 17.68], [1.88, 3.94, 17.63], [7.52, 2.2, 18.53], [3.76, 2.2, 18.53], [5.64, 0.52, 19.34], [1.87, 0.52, 19.33], [1.86, 5.06, 20.05], [5.64, 5.06, 20.05], [7.51, 3.39, 20.77], [3.76, 3.35, 20.83], [1.95, 1.62, 21.77], [5.56, 1.65, 21.79], [7.52, 8.03, 2.29], [3.76, 8.0, 2.28], [5.65, 9.72, 3.27], [9.39, 9.72, 3.29], [3.76, 11.42, 4.05], [7.52, 11.42, 4.06], [3.76, 6.86, 4.71], [7.51, 6.88, 4.74], [5.64, 8.54, 5.54], [9.4, 8.55, 5.56], [3.76, 10.28, 6.42], [7.52, 10.29, 6.45], [5.64, 11.96, 7.26], [9.41, 11.95, 7.28], [9.39, 7.41, 7.95], [5.63, 7.41, 7.93], [3.75, 9.07, 8.65], [7.51, 9.13, 8.72], [9.4, 10.84, 9.76], [5.71, 10.86, 9.7], [9.36, 6.3, 10.47], [7.52, 12.38, 10.62], [3.8, 7.78, 10.95], [7.48, 7.95, 10.92], [5.55, 9.5, 12.1], [9.39, 9.48, 12.05], [7.5, 7.86, 13.19], [3.8, 7.73, 13.23], [7.49, 12.32, 13.45], [3.75, 12.41, 13.62], [5.62, 10.78, 14.35], [9.4, 10.78, 14.32], [7.51, 9.04, 15.38], [3.74, 9.02, 15.39], [9.39, 7.32, 16.12], [5.64, 7.31, 16.15], [9.4, 11.84, 16.79], [5.64, 11.85, 16.84], [7.51, 10.19, 17.63], [3.76, 10.17, 17.66], [9.4, 8.44, 18.52], [5.64, 8.43, 18.54], [7.52, 6.76, 19.33], [3.76, 6.75, 19.34], [3.76, 11.3, 20.05], [7.53, 11.29, 20.04], [9.39, 9.63, 20.76], [5.65, 9.59, 20.83], [3.83, 7.86, 21.77], [7.44, 7.88, 21.78], [5.64, 4.11, 2.03], [1.87, 4.04, 2.05], [3.76, 1.2, 3.45], [7.51, 1.21, 3.48], [3.75, 4.61, 5.24], [7.52, 4.62, 5.25], [1.88, 1.74, 6.75], [5.64, 1.74, 6.74], [5.59, 5.14, 8.44], [1.89, 5.15, 8.56], [7.58, 2.19, 9.97], [3.78, 2.24, 10.0], [3.98, 5.61, 12.06], [3.76, 2.18, 14.1], [7.54, 2.07, 14.16], [5.63, 5.03, 15.64], [1.89, 5.06, 15.54], [5.64, 1.62, 17.35], [1.88, 1.64, 17.33], [7.52, 4.51, 18.83], [3.75, 4.49, 18.87], [3.76, 1.06, 20.59], [7.52, 1.07, 20.59], [1.85, 3.91, 22.08], [5.66, 3.96, 22.1], [7.52, 10.34, 2.03], [3.75, 10.28, 2.05], [5.64, 7.44, 3.45], [9.4, 7.44, 3.49], [5.65, 10.85, 5.26], [9.4, 10.86, 5.27], [3.76, 7.96, 6.71], [7.51, 7.98, 6.75], [7.54, 11.42, 8.53], [3.75, 11.38, 8.5], [9.39, 8.57, 9.95], [5.6, 8.58, 9.95], [3.75, 10.2, 10.74], [9.44, 11.88, 12.03], [5.56, 11.9, 12.03], [5.62, 8.51, 14.16], [9.39, 8.51, 14.14], [7.51, 11.33, 15.52], [3.76, 11.3, 15.6], [7.52, 7.88, 17.34], [3.76, 7.86, 17.36], [9.4, 10.75, 18.8], [5.64, 10.73, 18.86], [5.64, 7.3, 20.6], [9.4, 7.31, 20.59], [3.73, 10.14, 22.08], [7.54, 10.2, 22.1], [7.45, 5.56, 12.02]], "top_of_the_easiest_route_A": [[5.77, 3.02, 0.04], [1.75, 3.0, 0.04], [3.74, 4.72, 1.1], [7.53, 4.78, 1.14], [3.75, 0.21, 1.38], [7.53, 0.15, 1.49], [1.9, 6.19, 22.57], [3.75, 0.09, 22.69], [7.52, 4.69, 23.04], [3.75, 4.53, 23.04], [7.65, 9.26, 0.04], [3.63, 9.23, 0.04], [5.62, 10.95, 1.1], [9.41, 11.02, 1.14], [5.63, 6.44, 1.38], [9.41, 6.39, 1.49], [3.78, 12.42, 22.57], [5.63, 6.33, 22.69], [9.4, 10.92, 23.04], [5.63, 10.76, 23.04], [7.51, 2.23, 22.85], [1.81, 0.6, 24.09], [5.7, 0.65, 24.14], [9.39, 8.46, 22.85], [3.69, 6.83, 24.09], [7.58, 6.89, 24.14], [5.64, 1.79, 2.28], [1.88, 1.76, 2.29], [3.77, 3.47, 3.26], [7.51, 3.48, 3.28], [1.88, 5.18, 4.04], [5.65, 5.18, 4.05], [1.89, 0.63, 4.72], [5.64, 0.62, 4.7], [3.77, 2.29, 5.52], [7.53, 2.3, 5.54], [1.88, 4.02, 6.43], [5.64, 4.01, 6.39], [3.76, 5.71, 7.21], [7.55, 5.72, 7.24], [7.52, 1.14, 7.95], [3.76, 1.13, 7.94], [1.87, 2.82, 8.71], [5.63, 2.78, 8.61], [7.62, 4.58, 9.61], [3.73, 4.49, 9.53], [7.51, -0.0, 10.47], [5.64, 6.23, 10.48], [1.9, 1.44, 10.84], [5.64, 1.56, 10.91], [3.0, 3.26, 11.98], [7.33, 3.28, 12.14], [5.68, 1.64, 13.2], [1.9, 1.45, 13.21], [5.9, 6.42, 13.82], [1.9, 6.11, 13.66], [3.61, 4.43, 14.73], [7.54, 4.44, 14.37], [5.69, 2.77, 15.38], [1.86, 2.77, 15.4], [7.51, 1.08, 16.18], [3.75, 1.11, 16.11], [7.52, 5.64, 16.83], [3.75, 5.64, 16.9], [5.63, 3.96, 17.66], [1.85, 3.93, 17.7], [7.52, 2.22, 18.52], [3.75, 2.21, 18.54], [5.64, 0.54, 19.34], [1.87, 0.53, 19.34], [1.86, 5.07, 20.06], [5.65, 5.07, 20.05], [7.51, 3.4, 20.76], [3.76, 3.36, 20.83], [1.95, 1.63, 21.77], [5.56, 1.65, 21.79], [7.52, 8.02, 2.29], [3.77, 8.0, 2.29], [5.65, 9.71, 3.27], [9.39, 9.71, 3.28], [3.77, 11.41, 4.05], [7.52, 11.41, 4.06], [3.77, 6.86, 4.74], [7.52, 6.87, 4.73], [5.64, 8.54, 5.55], [9.41, 8.54, 5.55], [3.78, 10.27, 6.45], [7.53, 10.26, 6.46], [5.67, 11.93, 7.27], [9.39, 11.92, 7.26], [9.41, 7.39, 7.94], [5.65, 7.39, 7.93], [3.77, 9.1, 8.74], [7.53, 9.07, 8.75], [9.41, 10.74, 9.75], [5.65, 10.78, 9.75], [9.36, 6.1, 10.64], [7.59, 12.32, 10.62], [3.72, 7.79, 10.95], [7.52, 7.82, 10.89], [5.72, 9.52, 12.04], [9.92, 9.59, 12.04], [7.58, 7.98, 13.12], [3.85, 7.59, 13.19], [7.6, 12.35, 13.49], [3.71, 12.34, 13.48], [5.63, 10.83, 14.31], [9.38, 10.74, 14.37], [7.57, 9.06, 15.37], [3.79, 9.05, 15.35], [9.4, 7.33, 16.12], [5.64, 7.36, 16.16], [9.33, 11.89, 16.87], [5.63, 11.86, 16.83], [7.5, 10.2, 17.64], [3.76, 10.19, 17.62], [9.39, 8.45, 18.53], [5.64, 8.45, 18.54], [7.52, 6.77, 19.33], [3.75, 6.77, 19.34], [3.75, 11.3, 20.04], [7.5, 11.31, 20.06], [9.38, 9.62, 20.78], [5.64, 9.6, 20.83], [3.83, 7.86, 21.77], [7.44, 7.88, 21.79], [5.64, 4.11, 2.03], [1.87, 4.04, 2.05], [3.76, 1.19, 3.44], [7.52, 1.2, 3.48], [3.76, 4.6, 5.24], [7.53, 4.61, 5.26], [1.9, 1.72, 6.73], [5.64, 1.69, 6.7], [5.65, 5.14, 8.44], [1.86, 5.12, 8.52], [7.51, 2.3, 9.97], [3.77, 2.24, 9.96], [5.7, 3.93, 10.57], [3.78, 2.24, 14.09], [7.62, 2.14, 14.16], [5.66, 5.04, 15.56], [1.77, 5.07, 15.69], [5.62, 1.67, 17.36], [1.88, 1.64, 17.35], [7.52, 4.53, 18.81], [3.76, 4.51, 18.87], [3.75, 1.07, 20.6], [7.52, 1.08, 20.59], [1.85, 3.91, 22.08], [5.66, 3.96, 22.1], [7.52, 10.34, 2.03], [3.75, 10.28, 2.05], [5.64, 7.43, 3.46], [9.4, 7.43, 3.48], [5.66, 10.84, 5.26], [9.4, 10.84, 5.26], [3.76, 7.96, 6.75], [7.53, 7.97, 6.75], [7.54, 11.35, 8.56], [3.82, 11.39, 8.53], [9.42, 8.44, 9.99], [5.6, 8.49, 9.99], [1.79, 11.91, 12.06], [9.57, 11.98, 12.08], [5.69, 11.88, 12.03], [5.67, 8.58, 14.12], [9.44, 8.45, 14.09], [7.5, 11.33, 15.55], [3.75, 11.34, 15.54], [7.52, 7.89, 17.33], [3.77, 7.89, 17.34], [9.37, 10.75, 18.85], [5.63, 10.74, 18.85], [5.64, 7.31, 20.59], [9.4, 7.31, 20.59], [3.73, 10.15, 22.08], [7.54, 10.2, 22.1], [4.92, 4.56, 12.73]]}, "notes_on_the_results": {"doubts": ["For W in place of Co, with one Co vacancy, at the boundary: its route along [1-10] passes a form with an atom on another element's site, and such routes weren't sought systematically.", "For W in place of Co, with one Co vacancy, at the boundary: its route along [33-2] passes a form with an atom on another element's site, and such routes weren't sought systematically.", "For W in place of Co, with one Co vacancy, in the perfect crystal: its route in any direction passes a form with an atom on another element's site, and such routes weren't sought systematically."]}, "run_times": ["search for forms and paths on the learned potential PET-MAD, 2 runs (179 atoms): 63 to 12,827 s each on 16 vCPUs (AMD EPYC, AMD EPYC 9755).", "r²SCAN relaxations of forms, paths and saddles in the DFT code, 18 runs (179 atoms): 24 to 397 s each on one H100.", "force constants on the learned potential PET-MAD, from which DFT's optimiser starts, 14 runs (179 atoms): 99 to 789 s each on 8 vCPUs (AMD EPYC, AMD EPYC 9755, Intel Xeon).", "search for forms and paths on the learned potential PET-MAD, 19 runs (95 to 179 atoms): 3 to 3,487 s each on 8 vCPUs (AMD EPYC, AMD EPYC 9755, Intel Xeon).", "r²SCAN single point, with a search for lower electronic states, in the DFT code, 14 runs (95 to 324 atoms): 37 to 99 s each on one H100.", "PBEsol stresses of the perfect crystal, for its lattice, in the DFT code (3 atoms): 6 s on 16 vCPUs (AMD EPYC).", "PBEsol single point, with a search for lower electronic states, in the DFT code, 5 runs (179 to 180 atoms): 24 to 28 s each on one H100.", "RPBE stresses of the perfect crystal, for its lattice, in the DFT code (3 atoms): 6 s on 16 vCPUs (AMD EPYC).", "RPBE single point, with a search for lower electronic states, in the DFT code, 4 runs (179 atoms): 24 to 31 s each on one H100.", "RPBE single point, with a search for lower electronic states, in the DFT code (180 atoms): 26 s on one H200.", "r²SCAN relaxations of forms, paths and saddles in the DFT code, 11 runs (95 atoms): 186 to 642 s each on 8 vCPUs (AMD EPYC 9755).", "r²SCAN single point, with a search for lower electronic states, in the DFT code, 7 runs (95 to 96 atoms): 340 to 732 s each on 8 vCPUs (AMD EPYC, AMD EPYC 9755).", "r²SCAN single point, with a search for lower electronic states, in the DFT code, in which at least one calculation stopped for want of memory (95 atoms): 845 s on 8 vCPUs (AMD EPYC 9755).", "PBEsol single point, with a search for lower electronic states, in the DFT code, 4 runs (95 to 96 atoms): 149 to 265 s each on 8 vCPUs (AMD EPYC, AMD EPYC 9755).", "RPBE single point, with a search for lower electronic states, in the DFT code, 4 runs (95 to 96 atoms): 137 to 280 s each on 8 vCPUs (AMD EPYC, AMD EPYC 9755).", "r²SCAN relaxation (95 atoms): 102 s on 8 vCPUs (AMD EPYC 9755).", "r²SCAN relaxation (323 atoms): 14 s on one H100."]}